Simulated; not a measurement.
{"formula": "YSc2NiCu2Al3", "space_group": "Amm2", "property": "orbital make-up of the electronic states", "method": {"name": "r²SCAN, with Löwdin's projections of the states", "program": "our DFT code", "known_error": "In our tests on 61 crystals, our DFT code and VASP agreed within 0.05 eV on a centre and 1 point on a share nine times in ten, but another choice of orbitals often changes a share by 10 to 60% of itself, and typically moves a centre by 0.1 eV, or by 0.3 for an early metal's d and 0.7 for a metal's p."}, "notes": ["Our DFT code projects the states on free atoms' orbitals, made orthogonal by Löwdin's method, and our own script averages over energy, so counts and shares are approximate.", "A shell's centre is the mean energy of the middle 80% of its filled states, over all its element's atoms, and its marks are the means around their 10% and 90% points. Its count includes its share of the bonds, so a formally empty shell has one too.", "Energies are from the Fermi level, and states are counted down to −12 eV, or −17 for Y 4d, Sc 3d and Al 3p. A shell may have gaps between its marks, so its centre is a mean and needn't be a level. Weight in a distant band can pull a mark far out, and the centre too.", "Densities of states are of both spins, and are converged to about 5%, except beside narrow peaks and in dips. Those at the Fermi level are averaged over about 0.1 eV, so beside a steep edge they take in its tail.", "The rest of the states lies in shells that aren't named, such as most elements' outer s, or in no orbital, as between the atoms. Most metals' empty p shells aren't projected on, so their neighbours' counts and shares take in part of that weight.", "The d shells of Y and Sc are wide enough to take in part of the neighbours' states, so their weight in the filled states and at the Fermi level can be too high."], "values": {"filled_shells": {"Y 4d": {"electrons_per_atom": 2.3, "centre_eV": -2.1, "lower_mark_eV": -5.1, "upper_mark_eV": -0.2}, "Sc 3d": {"electrons_per_atom": 1.8, "centre_eV": -1.74, "lower_mark_eV": -4.5, "upper_mark_eV": -0.2}, "Ni 3d": {"electrons_per_atom": 8.9, "centre_eV": -2.03, "lower_mark_eV": -2.9, "upper_mark_eV": -1.0}, "Cu 3d": {"electrons_per_atom": 9.7, "centre_eV": -3.44, "lower_mark_eV": -3.8, "upper_mark_eV": -2.8}, "Al 3p": {"electrons_per_atom": 2.6, "centre_eV": -2.68, "lower_mark_eV": -6.0, "upper_mark_eV": -0.4}}, "states_at_the_fermi_level_per_eV_per_atom": 0.7, "mean_states_per_eV_per_atom_in_ranges_from_the_fermi_level": {"−1.5 to 0 eV": 0.64, "−0.3 to 0 eV": 0.79, "0 to 0.3 eV": 0.64, "0 to 1.5 eV": 0.5}, "shares_at_the_fermi_level_percent": {"Sc 3d": 32, "Al 3p": 26, "Y 4d": 15, "Ni 3d": 7, "Cu 3d": 4, "the rest": 16}, "states_at_the_fermi_level_per_eV_per_atom_of_its_element": {"Y 4d": 0.96, "Sc 3d": 1.03, "Ni 3d": 0.43, "Cu 3d": 0.12, "Al 3p": 0.54}}, "structure": {"cell": {"a": 3.94, "b": 11.667, "c": 6.726}, "sites": [["Y", "2a", 0, 0, 0], ["Sc", "4d", 0, 0.2036, 0.3854], ["Ni", "2a", 0, 0, 0.576], ["Cu", "4e", 0.5, 0.1723, 0.0892], ["Al", "2b", 0.5, 0, 0.3539], ["Al", "4e", 0.5, 0.1193, 0.7013]], "relaxed_in": "r²SCAN", "starting_structure": "a calculated one from the Open Quantum Materials Database"}, "ground_state": {"method": "r²SCAN", "program": "our DFT code", "energy_above_hull_meV_per_atom": 18, "magnetic_order": "none"}, "notes_on_the_results": {"notes": ["Within 1.5 eV of the Fermi level the density of states, per eV and atom and averaged over about 0.1 eV, is highest (0.94) at the upper end of that range. Within 1.5 eV of the Fermi level it is lowest (0.31) at +1.00 eV."]}, "run_times": {"this_property": ["Our DFT code, r²SCAN single point with density of states (9 atoms, 324 k-points, 2,057-point k-mesh for the density of states): 64 s on 16 vCPUs (Intel Xeon)."]}}